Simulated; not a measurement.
{"film": "amorphous In–Ga–Zn oxide (In:Ga:Zn = 2:1:1)", "defect": "an oxygen vacancy", "series": "Oxygen vacancies in amorphous In–Ga–Zn oxide (In:Ga:Zn = 2:1:1), from site to site", "method": "Plane-wave PAW DFT in our DFT code, at the one k-point (¼, ¼, ¼) and at the film's own fixed lattice. r²SCAN found the structures, with the middle of a smooth cutoff at 330 eV in the searches and then at 540 eV. HSE06, DD-PBE0 and HISS are single points at those structures, at 510 eV. DD-PBE0 has 1/ε∞ = 0.267 of exact exchange, by the film's calculated ε∞, and HISS is a double range-separated hybrid. An even number of electrons was relaxed without spin, and then tested for a lower magnetic state in r²SCAN, but in the hybrids only at saddles with a narrow gap. \"HSE06, relaxed\" is no single point, but has each structure converged again in HSE06. At each charge DFT relaxed starting structures about the site, and for a full shell that stayed there a learned potential proposed more. The lowest form at the site was taken, which needn't be the lowest in the cell. Where hops were searched, it then settled, step by step, into any lower minimum that it reaches with its electrons kept, either over less than 0.2 eV or, if that minimum is no hop away, by a way no higher than its lowest hop. Values are for the settled form unless they say otherwise. A vacancy lies at that O site of the perfect film which is left over when all O are matched to those by the least movement, so it can move while trapped electrons stay on some of the same metals. An ionised one often settles at another site, and its main level then includes that move. Annealing, which wasn't done, would let an ionised one find lower sites and the glass close up further about it, and so raise its levels. A formation energy has the Fermi level at the conduction edge, counts O from ½O₂ and H from ½H₂ at rest, and has Kumagai and Oba's correction for a charge's images. A level (q/q′) is the Fermi level at which those charges tie. Levels are counted from the same method's conduction edge in the perfect cell, with its atoms at rest, so a negative one is in the gap and a positive one in the band. That edge is at Γ, from a 2×2×2 mesh. Electrons that spread over more than a quarter of the atoms are the band's, and give no value. Atoms' shares and charges, lengths and harmonic wavenumbers are r²SCAN's. A free energy adds the ideal gas and three modes for each atom that comes or goes, and no other change in the film's vibrations or edges. To see whether the glass itself had relaxed, each full shell's form was undone, with any missing O put back in the best of up to 25 holes. A form one hop away wasn't, and may include such a gain. It's the end of one of the lowest few hops, and others may end lower. In, Ga and Zn count as bonded to O within 2.65, 2.35 and 2.5 Å, and to H within 2.45, 2.2 and 2.25. A bond to O is broken or made if it passes that by 0.15 Å on both sides. Coordinates are in Å from the O, the vacant site, the H or the middle of two H.", "film's_making": "The film is modelled by 8 cubic, periodic and stoichiometric cells of 171 atoms, with no surface and no hydrogen of their own. A learned potential cooled each from a melt, at 10 K/ps from 1,900 to 700 K, at no pressure. r²SCAN relaxed the cells to zero pressure, though a cube keeps a shear stress of about 1 GPa, and aged them: it put a vacancy (neutral, and +2) or a proton at each O, or a hydride beside each metal atom, relaxed, undid that and relaxed again, and kept any form that was over 0.04 eV lower with no O–O or metal–metal bond. A wider search can still find lower ones. A sputtered or ALD film isn't made so, and its structure may differ.", "known_errors": "At 34 sites r²SCAN's search was repeated with twice the effort and another seed. Of their 60 forms, 49 kept their energy within 0.05 eV. Seven came out lower, by up to 0.4 eV (about 30% of r²SCAN's gap), and four higher, by up to 0.75. Forms in five compositions were relaxed again in cells eight times as large, in r²SCAN at the lower cutoff and with no new search. Some bare vacancies then gave their electrons to the band, and fell by 0.4 to 1.5 eV (30% of r²SCAN's gap or more), so the small cell can hold forms that a film wouldn't. They were all three neutral ones whose filled level lay within 0.3 eV of the conduction edge, three of 13 from there to 0.7, and seven of nine at +1 within 0.6, but none of 13 deeper forms. With electrons kept at the defect, 39 levels moved by 0.05 eV (root mean square; 4% of that gap), and 81 formation energies by 0.06, but 20 others, in which more than five atoms move over 0.5 Å, by 0.18 (15%). At the same structures, 16 r²SCAN levels differed in VASP by 0.04 eV, and 40 formation energies by 0.07 (root mean squares; 3 and 5% of the gap). From each method's conduction edge, 29 levels lay on average 0.57 eV higher in r²SCAN than in the RPA with G₀W₀'s edge, and 0.40 higher in HSE06 (19 and 14% of G₀W₀'s gap). DD-PBE0's and HISS's differed from the RPA's by 2 and 5% of it (root mean squares), though their gaps are 17% wider. Where the ionised vacancy barely stays at its site, how far it settles depends on the search. ", "lab_check": "We found no measured thermodynamic level or formation energy of this defect in an amorphous film, so those and their trends with composition are unchecked. In crystalline ZnO, each method makes the vacancy deep, with no stable +1 charge, as is observed. Its filled level's depth there was 32% (1.0 eV) less than its absorption peak's energy in HSE06, which misses our bar of 0.8 eV, and 9 to 11% less in DD-PBE0 and HISS. With no bar set, 53 neutral vacancies' filled levels in amorphous InGaZnO₄ were compared with the mean optical depths of states in two sorts of transistor, which were put down to vacancies only by comparison with DFT. On average HSE06's were 17 and 31% too shallow, DD-PBE0's 36 and 13% too deep, and HISS's within 15%. HSE06's gap of amorphous InGaZnO₄ is 21% under measured ones, and DD-PBE0's and HISS's are 8 to 9% over.", "cell": {"atoms": "In36 Ga18 Zn18 O99", "side_Å": 13.0, "film's_density_g/cm³": 6.1}, "site": "cell 6, site 99 (In2Ga), an O that was chosen at random, apart from its cell's others", "that_O_in_the_perfect_film": {"its_metals_(and_how_many_O_each_has)": "Ga at 1.87 Å (4 O), In at 2.05 Å (5 O), In at 2.14 Å (6 O)", "Bader_charge_e": -1.28, "electron's_potential_energy_over_the_mean_at_O_eV": -0.15, "atoms_within_3.5_Å_xyz": "O 0.00 0.00 0.00; Ga -1.39 1.25 -0.11; In 1.99 0.35 -0.30; In -0.99 -1.39 -1.29; O -2.39 0.23 -1.30; O -2.07 1.52 1.55; O -0.78 2.84 -0.81; O -0.14 -0.11 -3.05; O 0.86 -2.50 -1.73; O 2.97 -1.55 -0.30; O 2.17 2.60 -0.47"}, "cell's_gap_eV": {"r²SCAN": 1.04, "HSE06": 2.12, "DD-PBE0": 2.97, "HISS": 3.05, "HSE06, relaxed": 2.19}, "calculated_static_permittivity_in_the_correction": 13.8, "charges": [{"charge": "+2", "starting_structures": "27, of which 5 went to another place or bonding", "film's_change": {"furthest_move": "In by 1.39 Å", "move_over_0.5_Å": "2 In, 4 O, 1 Ga and 3 Zn", "bonds_broken": "2 In–O and 4 Zn–O", "bonds_made": "2 In–O, 2 Ga–O and 5 Zn–O"}, "atoms_within_3.5_Å_xyz": "In -1.13 -1.41 -1.24; O -2.55 0.11 -1.27; O -0.31 -0.06 -2.85; Ga -2.37 1.59 -0.24; O 0.83 -2.30 -1.58; O -2.09 1.56 1.56; O -1.05 2.79 -0.88; Zn 0.40 3.13 0.37; O -1.26 -1.46 2.81; In 3.29 0.77 -0.51; O 3.16 -1.33 -0.10; O 2.42 0.69 -2.34; O 2.17 2.72 -0.22", "formation_energy_eV": {"r²SCAN": 4.21, "HSE06": 4.5, "DD-PBE0": 5.27, "HISS": 5.72, "HSE06, relaxed": 4.57}, "of_which_the_images'_correction_in_r²SCAN_eV": 0.25, "a_lower_form_one_hop_away": {"hop": "the vacancy moves", "barrier_in_r²SCAN_eV": 1.23, "formation_energy_eV": {"r²SCAN": 2.18, "HSE06": 2.18, "DD-PBE0": 2.92, "HISS": 3.03, "HSE06, relaxed": 2.28}}}, {"charge": "+1", "starting_structures": "5, of which 1 gave electrons to the conduction band", "trapped_electrons": {"of_the_highest_filled_level": "In with 4 O has 33% (and gains 0.49 e), In with 5 O has 10% (and gains 0.15 e)", "closest_of_those_metals": "In–In at 3.59 Å, against 3.60 in the perfect film"}, "film's_change": {"furthest_move": "O by 1.14 Å", "move_over_0.5_Å": "4 O and 1 Ga", "bonds_broken": "2 In–O", "bonds_made": "3 In–O, 1 Ga–O and 2 Zn–O"}, "trapped_electrons'_Kohn–Sham_level_eV": {"r²SCAN": -0.72, "HSE06": -1.25, "DD-PBE0": -2.03, "HISS": -1.83, "HSE06, relaxed": -1.27}, "formation_energy_eV": {"r²SCAN": 4.24, "HSE06": 4.47, "DD-PBE0": 4.9, "HISS": 5.44, "HSE06, relaxed": 4.49}, "of_which_the_images'_correction_in_r²SCAN_eV": 0.09}, {"charge": "0", "starting_structures": "25, of which 4 gave electrons to the conduction band", "trapped_electrons": {"of_the_highest_filled_level": "In with 4 O has 19% (and gains 0.69 e), Ga with 3 O has 12% (and gains 0.47 e)", "closest_of_those_metals": "In–Ga at 2.89 Å, against 3.50 in the perfect film"}, "film's_change": {"furthest_move": "In by 0.96 Å", "move_over_0.5_Å": "1 In and 1 O", "bonds_broken": "2 In–O", "bonds_made": "1 In–O"}, "atoms_within_3.5_Å_xyz": "Ga -1.12 1.19 -0.07; In 1.63 0.31 -0.26; In -1.06 -1.45 -1.34; O -2.29 0.23 -1.21; O -1.98 1.46 1.51; O -0.62 2.83 -0.77; O -0.17 -0.13 -3.02; O 0.77 -2.53 -1.68; O 2.83 -1.54 -0.41; O -1.28 -1.51 2.84; O 3.28 0.42 1.10", "trapped_electrons'_Kohn–Sham_level_eV": {"r²SCAN": -1.3, "HSE06": -1.99, "DD-PBE0": -2.79, "HISS": -2.63, "HSE06, relaxed": -2.04}, "formation_energy_eV": {"r²SCAN": 3.69, "HSE06": 3.49, "DD-PBE0": 3.53, "HISS": 3.93, "HSE06, relaxed": 3.49}, "a_lower_form_one_hop_away": {"hop": "the vacancy moves", "barrier_in_r²SCAN_eV": 2.11, "formation_energy_eV": {"r²SCAN": 3.49, "HSE06": 3.31, "DD-PBE0": 3.36, "HISS": 3.78, "HSE06, relaxed": 3.32}}}], "level_(+2/0)_from_the_conduction_edge_eV": {"r²SCAN": -0.26, "HSE06": -0.5, "DD-PBE0": -0.87, "HISS": -0.89, "HSE06, relaxed": -0.54}, "that_level_with_the_lower_forms_one_hop_away_eV": {"r²SCAN": 0.66, "HSE06": 0.56, "DD-PBE0": 0.22, "HISS": 0.38, "HSE06, relaxed": 0.52}, "stable_charge_at_the_conduction_edge,_before_any_hop": {"r²SCAN": "0", "HSE06": "0", "DD-PBE0": "0", "HISS": "0", "HSE06, relaxed": "0"}, "those_methods_agree_on_it": true, "levels_with_every_charge_at_the_chosen_site_eV": {"(+2/+1)": {"r²SCAN": 0.03, "HSE06": -0.03, "DD-PBE0": -0.37, "HISS": -0.28, "HSE06, relaxed": -0.07}, "(+1/0)": {"r²SCAN": -0.55, "HSE06": -0.98, "DD-PBE0": -1.36, "HISS": -1.51, "HSE06, relaxed": -1.01}}, "correlation_energy_U_there,_the_second_electron's_level_less_the_first's_eV": {"r²SCAN": -0.58, "HSE06": -0.95, "DD-PBE0": -0.99, "HISS": -1.23, "HSE06, relaxed": -0.93}, "notes": ["In r²SCAN, HSE06, DD-PBE0, HISS and relaxed HSE06, the other charge is the stable one after that hop."], "note_on_the_runs": "A run of rough relaxations has up to four, with the time of all and the steps of the longest.", "run_times": ["rough r²SCAN relaxations of a search, in our DFT code, 16 runs (170 to 171 atoms): 40 to 896 s each on 8 vCPUs (AMD EPYC).", "relaxations with a learned potential, and not DFT, 2 runs (170 atoms): 5 to 9 s each on one shared H100.", "rough r²SCAN relaxations of a search, in our DFT code, 13 runs (170 to 171 atoms): 65 to 1,607 s each on 4 vCPUs (AMD EPYC, Intel Xeon).", "r²SCAN relaxation and single point, in our DFT code, 5 runs (170 to 171 atoms): 186 to 368 s each on 8 vCPUs (AMD EPYC).", "single points in HSE06, DD-PBE0, HISS, with the search for lower states, in our DFT code, 2 runs (170 to 171 atoms): 41 to 49 s each on one H200.", "HSE06 relaxation and single point, in our DFT code, 2 runs (170 to 171 atoms): 22 to 29 s each on one H200.", "single points in HSE06, DD-PBE0, HISS, with the search for lower states, in our DFT code, 2 runs (170 atoms): 50 to 134 s each on one H100.", "HSE06 relaxation and single point, in our DFT code, 2 runs (170 atoms): 24 to 64 s each on one H100.", "the molecule O₂ in each method, in our DFT code (2 atoms): 291 s on 8 vCPUs (AMD EPYC).", "r²SCAN force constants by finite differences, in our DFT code (171 atoms): 394 s on 8 vCPUs (AMD EPYC).", "single points in r²SCAN, HSE06, DD-PBE0, HISS, with the search for lower states, in our DFT code (171 atoms): 135 s on one H200.", "single points in HSE06, with the search for lower states, in our DFT code (171 atoms): 36 s on one H200."]}